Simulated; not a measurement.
{"formula": "RbMgAsI6", "space_group": "P312", "property": "point defect", "of": {"defect": "Rb vacancy"}, "method": {"name": "r²SCAN+rVV10 supercell at one k-point, searched from several starting structures in PBEsol, corrected for its size, and set against HSE06's band edges", "program": "VASP 6.6.1, with our DFT code for the band edges and the permittivity, and pydefect 0.10.1 for the correction"}, "notes": ["Charges from +3 to −1 were calculated, in a supercell of 54 atoms whose images lie 12.9 Å apart. There, at one mean-value k-point, away from Γ, VASP relaxed 14 defect structures with PBEsol, and then, with r²SCAN+rVV10, the best at each charge that the defect held. A relaxation stops, often at its first step in the second functional, once it is predicted to gain under 4 meV more in the first or 8 meV in the second, and that gain is counted. One that runs out of steps may have up to 50 meV left. The size correction (after Kumagai and Oba) uses a static permittivity of 5.6 to 13.1 by axis.", "The remaining notes are on the crystal's structure and ground state.", "The gap of a halide in r²SCAN+rVV10 is typically 25 to 35% too narrow, by our tests.", "With spin–orbit coupling a gap in r²SCAN+rVV10 is usually too narrow, so it needn't be nearer the real one than the gap without."], "caution": "Some of these results are doubtful; see the notes after them.", "structure": {"cell": {"a": 7.432, "c": 7.933}, "sites": [["Rb", "1a", 0, 0, 0], ["Mg", "1d", "1/3", "2/3", 0.5], ["As", "1f", "2/3", "1/3", 0.5], ["I", "6l", 0.3695, 0.003, 0.7104]], "relaxed_in": "r²SCAN+rVV10", "starting_structure": "a calculated one from the Alexandria database"}, "values": {"stable_charges": null, "transition_levels": null, "formation_energy_with_fermi_level_at_valence_band_top_eV": null, "formation_energy_with_fermi_level_in_mid_gap_eV": null}, "ground_state": {"method": "r²SCAN+rVV10", "program": "our DFT code", "energy_above_hull_meV_per_atom": 56, "magnetic_order": "none"}, "notes_on_the_results": {"notes": ["The band edges are HSE06's, by our DFT code, 3.2 eV apart. Aligned by the mean electrostatic potential, HSE06's valence-band top lies 0.28 eV below r²SCAN+rVV10's, and its conduction-band bottom 0.22 eV above r²SCAN+rVV10's, whose gap is 2.71 eV with the supercell's settings. These values leave out spin–orbit coupling, which narrows the ground state's gap by 0.27 eV. Unless it is said below, a deep level stays put while those edges move, so its depth changes by that edge's shift.", "The defect's levels aren't settled, since at a charge of +3 the whole cell rearranged. Started from the same rearrangement, the perfect supercell gains nothing that matters in PBEsol, so the rearrangement is the defect's own, and reaches too far for this cell.", "The study goes on without counting those runs of the defect, so none of the numbers below is settled. That leaves no calculated state at a charge of +3, though one there may be stable. It may lie far lower, so any formation energy below may be far too high, and any charge beyond those that were calculated is a guess. As the Fermi level rises through the gap, the defect's charge goes from 0 to −1. (0/−1) lies 0.73 eV above the valence-band top and 2.49 eV below the conduction-band bottom: its hole traps itself on a pair of I that were 4.33 Å apart. That comes from the closed shell's own orbital, counted from the band edge, which avoids the self-interaction that spreads such a carrier. This level moves with that edge, so HSE06's shift is no part of its depth. A missing state could only deepen the acceptor level.", "At a charge of −1, its 6 nearest I (at first 3.57 Å away) move about 0.05 Å inwards. At a charge of 0 the defect has the trapped hole. It is shared by two I, which close from 4.33 to 3.33 Å and hold 52% and 42% of its orbital. Two other bonds of 2.82 to 2.87 Å, each between one As and one I, lengthen by between 0.28 and 0.35 Å.", "Formation energy, not settled: −0.24 eV with the Fermi level in mid-gap (0.64 eV at the valence-band top and −1.85 eV at the conduction-band bottom), with a chemical potential, counted from the element at 0 K, of −3.28 eV for Rb, in equilibrium with elemental As, solid AsI₃ from the Materials Project and solid Rb₃As₂I₉ from Alexandria. By these energies the crystal can't form from I₂ at 1000 K and 1 bar (−1.06 eV for I), so, of the growths that its competing phases allow, the one that needs the least of that gas is taken, whether or not it is the best. Where the energy is below zero, the defect would form until it had moved the Fermi level. These energies put the crystal 56 meV per atom above its competing phases of other formulas, so it is taken as level with them, which narrows the chemical potentials' range or fixes them.", "At a charge of 0 the defect can capture an electron from the conduction-band bottom, which frees 2.49 eV. Its luminescence isn't settled, since its levels aren't, so these numbers are only for information. The atoms then move, by 13.6 amu^½ Å in mass-weighted distance, and give 1.19 eV to phonons, so the emission peaks at 1.30 eV. Of that relaxation, 0.21 eV is the correction for the cell's size, mostly for the ions' polarisation beyond it. The motion and its forces are only those within the cell. By the forces that set off that motion, the phonons' mean energy is 15 meV, and so the Huang–Rhys factor is 78. That makes the band 0.32 eV wide at half its height in the cold, and 0.59 eV at 300 K. The two states' parabolas cross 0.36 eV up, which is the classical barrier to capture without light. Any error in HSE06's gap passes into these energies.", "At a charge of +3 at least one starting structure didn't settle, or rearranged the whole cell, and is left out.", "These further numbers aren't settled. A state at a charge of +3 isn't counted, since the whole cell rearranged. If it is counted, then by r²SCAN+rVV10's own states, at +3, +1 and −1, without the trapped one, (+3/−1) lies 0.67 eV above the valence-band top."], "on_the_method": {"known_error": "This sort of defect wasn't checked systematically, but donors' levels deeper than 0.1 eV were 0.4 eV from measured ones on average, and anion vacancies' 0.6 eV; formation energies were 0.5 eV off for Schottky and Frenkel pairs, nearly all in halides, and a like calculation of neutral oxygen vacancies was 0.8 eV off."}}, "run_times": {"this_property": ["Our DFT code, r²SCAN single point, 2 runs (9 atoms): 11 s (3×3×3 k-mesh) and 23 s (5×5×5 k-mesh) on 4 vCPUs (Intel Xeon).", "Our DFT code, r²SCAN single point with band energies, 4 runs (9 atoms): from 13 s (4×4×4 k-mesh, bands at 4 k-points) to 30 s (3×3×3 k-mesh, bands at 36 k-points) on 4 vCPUs (Intel Xeon), summing to 1.7 min.", "Our DFT code, HSE06 single point with band energies (9 atoms, 3×3×3 k-mesh, bands at 4 k-points): 74 s on 16 vCPUs (Intel Xeon).", "Our DFT code, r²SCAN DFPT Γ-point phonons, permittivity and Born charges with their ground state (9 atoms, 4×4×4 k-mesh, further k-points of its own for the field's response): 75 s on 16 vCPUs (Intel Xeon).", "pydefect, finite-size charge corrections, 20 runs: 2 to 3 s each on 4 vCPUs (AMD EPYC), summing to 48 s.", "Its runs, timed or not, include those on the perfect crystal, and any on an element, but not those behind its hull of competing phases."]}}